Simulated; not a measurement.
{"formula": "YPt3Cu2", "space_group": "P6/mmm", "property": "electric field gradients and quadrupole couplings", "method": {"name": "r²SCAN", "program": "dft", "known_error": "These runs use's own PAW data, which differ from the ground state's."}, "notes": ["The gradients are for atoms at rest. Vzz is the tensor's principal value of largest size. A coupling is the size of eQVzz/h, for the isotope's tabulated quadrupole moment Q (Stone, IAEA, INDC(NDS)-0833, 2021).", "Spin–orbit coupling is left out, which can move the gradients at and beside Pt. In our tests it moved some heavy elements' by next to nothing, and Bi's in Bi₂Se₃ by over half.", "We haven't compared a gradient at Pt with measurement, so the known error doesn't cover it."], "caution": "Some of these results are doubtful; see the notes after them.", "values": {"sites": {"Y": {"Vzz_1e21_V_per_m2": 3.72, "asymmetry": 0.0}, "Pt": {"Vzz_1e21_V_per_m2": -29.2, "asymmetry": 0.33, "Vzz_axis": "at right angles to c"}, "Cu": {"Vzz_1e21_V_per_m2": -5.58, "asymmetry": 0.0, "isotope": "63Cu", "quadrupole_coupling_size_MHz": 29.7, "highest_NQR_line_MHz": 14.8}}}, "structure": {"cell": {"a": 5.348, "c": 4.05}, "sites": [["Y", "1a", 0, 0, 0], ["Pt", "3g", 0.5, 0, 0.5], ["Cu", "2c", "1/3", "2/3", 0]], "relaxed_in": "r²SCAN", "starting_structure": "a calculated one from the Open Quantum Materials Database"}, "ground_state": {"method": "r²SCAN", "program": "dft", "energy_above_hull_meV_per_atom": 54, "magnetic_order": "none"}, "notes_on_the_results": {"notes": ["By Löwdin's projections in the DFT code, Pt's d orbitals hold 9.10 electrons, and dxy + dx²−y² − (dxz + dyz)/2 − dz² is +0.13, with z along the axis of Vzz. These counts move charge from anions to cations, so they compare only between sites with like neighbours, and to about 0.03 electron. A positive imbalance makes Vzz more positive, but uneven p orbitals, which aren't counted, often outweigh it.", "The gradient at Pt is what is left of large parts that cancel.", "At Y and Cu, a coarser mesh of k-points may change the gradient by up to a quarter, or by 0.04 × 10²¹ V/m² where it is small."]}, "run_times": {"this_property": ["r²SCAN single point with electric field gradients (6 atoms, 4,500 k-points): 83 s on 4 vCPUs (Intel Xeon).", "r²SCAN single point with electric field gradients on a coarser k-mesh as a check (6 atoms, 2,304 k-points): 25 s on 4 vCPUs (Intel Xeon).", "r²SCAN single point (6 atoms, 972 k-points): 13 s on 4 vCPUs (AMD EPYC).", "Together these used 8.1 vCPU-minutes."]}}